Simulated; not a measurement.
{"formula": "Y2Cr2O7", "space_group": "I4_1/a", "property": "magnetocrystalline anisotropy and orbital moments", "method": {"name": "r²SCAN with spin–orbit coupling, in the projected form, by second variation, without the spins' canting", "program": "dft", "known_error": "Our tests hardly cover such a crystal, and so don't give its error. r²SCAN has no unique form for spins that can tilt. On 60 random magnets with small cells, in the DFT code but with older PAW data and coarser k-meshes, the spin–orbit part in its multicollinear form, which we trust less, differed from the projected form's by a median of 21%, and had the other sign for 6."}, "notes": ["The anisotropy is for 0 K, and includes the dipolar energy. We haven't tested the orbital moments against measurements.", "An element's sites are numbered as they come in the structure.", "The remaining notes are on the crystal's structure and ground state.", "r²SCAN+U can choose the wrong magnetic order, or give one to a crystal that really has none."], "caution": "Some of these results are doubtful; see the notes after them.", "structure": {"origin_choice": 2, "cell": {"a": 7.036, "c": 9.936}, "sites": [["Y", "8c", 0, 0, 0], ["Cr", "8d", 0, 0, 0.5], ["O", "4a", 0, 0.25, 0.125], ["O", "8e", 0, 0.25, 0.422], ["O", "16f", 0.2021, 0.0471, 0.6306]], "relaxed_in": "r²SCAN+U (U = 1 eV on Cr)", "starting_structure": "a calculated one from the Alexandria database"}, "values": {"anisotropy_constant_MJ_per_m3": 0.03, "anisotropy_energy_meV_per_magnetic_atom": 0.012, "easy_axis": "c", "direction_is_clear_of_the_known_error": false, "spin_magnetisation_T": 0.38, "orbital_moments_μB": {"spins along c": {"Cr": -0.029}, "spins along a": {"Cr": -0.029}}}, "ground_state": {"method": "r²SCAN+U", "program": "dft", "energy_above_hull_meV_per_atom": 38, "magnetic_order": "ferromagnetic"}, "notes_on_the_results": {"notes": ["These values may be far off, even in sign, since it is an insulator whose Cr has 2 of one spin's d orbitals, and none of the other's, over 80% full.", "Spin–orbit coupling is added to the collinear state by second variation. In r²SCAN the spin moments within atomic spheres are Cr 1.72, O3 −0.03 μB. This calculation leaves out the U, so its moments and gap differ from the ground state's. Without spin–orbit coupling, and on a rough k-mesh, the gap is about 0.2 eV.", "The easy axis comes out as c. Spins at right angles to it, along a, cost 0.0116 meV per magnetic atom more, so K = 0.0301 MJ/m³, to within about 0.0002 from the k-points and their smearing. K is less than semilocal functionals usually miss by in an insulator, so which direction is easier isn't settled.", "In meV per magnetic atom, the energy along a less that along c is made of +0.0118 from spin–orbit coupling in second variation and −0.0003 from the dipolar fields between the atoms (without a sample's shape). Half the change in each element's spin–orbit energy is Y −0.0028, Cr +0.0091, O +0.0054. That splits what two elements cause together equally between them, and would add up to the first part if second order were exact.", "Orbital moments are means over a site's atoms, projected on orthogonalised (Löwdin) atomic orbitals, in second variation, and positive where parallel to the atom's spin.", "The anisotropy field 2|K|/M would be 0.200 T and the hardness 0.51, but no field, magnetic hardness or energy product is given as a value, since K's sign isn't settled.", "The dipolar part is summed over the spin density of the run without spin–orbit coupling. It leaves out each atom's field on itself, taking an atom to be all the points that lie nearest to it. With touching spheres as the atoms, it would be −0.0001 meV per magnetic atom, in place of −0.0003.", "In its projected form, r²SCAN sees the spin density only along the direction that is being tested, so a tilt of the spins away from that direction has no exchange field. Symmetry lets the spins cant when they lie along some of these directions. The projected form leaves out the energy of that canting, which can exceed the whole anisotropy, and reverse its sign. Second variation in the multicollinear form, which includes canting but can also give an ion a false anisotropy, above all one of spin ½, would make the whole energy along a less that along c +0.0276 meV per magnetic atom, in place of +0.0116.", "The finest k-mesh has 512 points, with a smearing of 0.05 eV. The directions are compared by their free energies at that smearing. The PAW data and the cutoff, of 594 eV, are the defaults of the DFT code.", "The remaining notes are on the crystal's structure and ground state.", "Learned potentials relaxed some other structures of this formula and put them higher, and DFT didn't calculate them, so one may still be lower.", "In our tests on oxides of tetravalent or pentavalent Cr, so narrow a gap in r²SCAN with a U was typically a quarter of HSE06's. So it may be several times too narrow, though the only one that we could set against measurement was too wide."]}, "run_times": {"this_property": ["r²SCAN single point (22 atoms, 4×4×4 k-mesh, spin-polarised): 32 s on 4 vCPUs (Intel Xeon).", "NumPy and SciPy, dipolar sum over the spin density: 20 s on 4 vCPUs (Intel Xeon).", "r²SCAN single point with force-theorem magnetic anisotropy, continued from the converged state, 2 runs (22 atoms, 4×4×4 k-mesh, 8×8×8 k-mesh for the non-self-consistent bands, spin-polarised): 4.0 to 5.3 min each on 4 vCPUs (Intel Xeon).", "Together these used 41 vCPU-minutes."]}}